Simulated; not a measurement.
{"step": "NHN* → N2* + H*", "face": "Ru(10-15)", "about": "Part of a network of reactions for the thermal atomic layer deposition of Ru on itself. The slab was cut from the crystal at rev-vdW-DF2's lattice (a = 2.711, c = 4.276 Å), and is 7.2 Å thick, with its lowest 50% of atoms held. It has narrow (0001) terraces, between steps of both close-packed sorts. In rev-vdW-DF2's tests of this slab with Cl, CO and an adatom, a finer k-mesh than the energies' moved an energy of adsorption by up to 0.01 eV (0.6%), a wider cell (where the site was the same) by 0.01 eV (0.6%), and more held layers by 0.13 eV (7.0%), where the percentages are of those energies' mean size.", "method": "Plane-wave PAW DFT in our DFT code. rev-vdW-DF2 made the structures and vibrations, from starts that learned potentials proposed, and r²SCAN+rVV10, optB88-vdW and RPBE are single points on those structures. optB88-vdW is close kin to rev-vdW-DF2, so their agreement shows little, and RPBE has no dispersion, so it binds large fragments too weakly. A star marks what is adsorbed. Each fragment is alone in its cell on a clean face, where a film that grows is crowded and rough. Energies are electronic, with no zero-point energy unless they say so. The slab is Ru80, with its lowest 40 atoms held, in a cell of 1.35 nm² by 22.5 Å, with a dipole correction. Its k-mesh is 2×2 shifted for structures and 3×3 for energies, which are extrapolated from a Gaussian smearing of 0.2 eV. Each energy had a search for lower electronic states. rev-vdW-DF2's also tested for a magnet, and the other methods have spin only where it found one. Wavenumbers are with the slab held still, so by the reduced mass the stretch of a bond to one of its atoms is too low, by up to about half where that atom is much the lighter. Reactants and products are each at their lowest found, and apart, from runs that aren't among those timed here. Atoms count as bonded within 1.22 times the sum of their covalent radii plus 0.1 Å, and hollows of different stacking aren't told apart.", "search": "The learned potential PET-MAD began 18 scans and 40 guesses with the bonds half made, and refined the lowest, which it also tried at 24 other places. Another learned potential climbed from 32 copies of the lowest tops. DFT tried 2 of the lowest paths, and a lower one may exist. Moves between sites and conformers are taken to be faster than the step. One calculator jumped between all these structures, which is the likely cause of any warning on its trajectory's energy.", "known_errors": ["Against 15 barriers of small molecules on Ru, Rh, Ir and NiAl, derived from measurements (three are those of functionals that match molecular beams, one of them RPBE), the mean absolute error was 0.41 eV (46% of the mean size) in rev-vdW-DF2, 0.50 (55%) in r²SCAN+rVV10, 0.35 (39%) in optB88-vdW and 0.16 (18%) in RPBE. On average rev-vdW-DF2 put the 7 from the gas 0.56 eV (77%) too low, the 5 splittings on the surface 0.29 eV (31%) too low and the 3 recombinations 0.28 eV (22%) too high. In rev-vdW-DF2, 29 differences between them of over 0.2 eV (0.87 on average) were 58% off, and 86% had the right sign. So rev-vdW-DF2 missed our pass mark (0.2 eV and 25%, with differences under 50% off and 85% right in sign). RPBE met it. Trends between faces are barely tested. No measured case had a halogen, a precursor or a large ligand, or was on Mo or a silicide.", "A random 162 steps were searched again on PET-MAD alone, about three times as hard and from another seed. In rev-vdW-DF2 its top was over 0.1 eV lower (about 14% of a typical barrier) in 24, and that much higher in 11. Only 10 of the lower ones were converged saddles that lead to the products, and those were at most 0.5 eV lower.", "As a test of the program alone, VASP made r²SCAN+rVV10 single points on the same structures for 1099 steps of smaller fragments without spin. Its barriers differed from our DFT code's by a mean 0.004 eV (0.6% of their mean size), and by at most 0.03."], "outcome": "The top is a saddle that was converged on DFT's forces, with a negative curvature along its mode. DFT relaxations from its two sides gave the structures before and after it. Those could stop at 0.05 eV/Å, so either may be a shelf and no true minimum.", "top_above_the_reactants_eV": {"rev-vdW-DF2": 1.07, "r²SCAN+rVV10": 1.1, "optB88-vdW": 1.09, "RPBE": 1.07, "range": "0.03 eV, 3% of their mean size (0.03 eV without RPBE)"}, "reaction_energy_eV": {"rev-vdW-DF2": -0.23, "r²SCAN+rVV10": -0.28, "optB88-vdW": -0.22, "RPBE": -0.26, "range": "0.06 eV, 24% of their mean size (0.06 eV without RPBE)", "signs": "agree"}, "rates": {"about": "By transition-state theory, at kT/h over the highest in free energy of the top and the two sides, with no tunnelling, diffusion or count of equivalent paths. Where two fragments meet, a constant is per site, and is to be multiplied by both coverages. The adsorbate's atoms vibrate harmonically on a rigid slab, with imaginary modes and those under 50 cm⁻¹ raised to that, which understates the entropy of what is loosely bound.", "°C": [200, 300, 400], "forward": {"rev-vdW-DF2_zero_point_change_to_the_top_eV": -0.18, "rev-vdW-DF2_prefactor_over_the_top_at_300_°C_per_s": "1.3e+13", "log10_rate_constant_per_s": {"rev-vdW-DF2": [3.5, 5.3, 6.5], "r²SCAN+rVV10": [3.2, 5.0, 6.2], "optB88-vdW": [3.3, 5.1, 6.3], "RPBE": [3.5, 5.3, 6.5], "range": [0.3, 0.3, 0.3], "range_without_RPBE": [0.3, 0.3, 0.3]}}, "backward": {"rev-vdW-DF2_zero_point_change_to_the_top_eV": -0.02, "rev-vdW-DF2_prefactor_over_the_top_at_300_°C_per_s": "8.0e+12", "log10_rate_constant_per_s": {"rev-vdW-DF2": [-0.7, 1.7, 3.4], "r²SCAN+rVV10": [-1.6, 1.0, 2.8], "optB88-vdW": [-0.9, 1.6, 3.3], "RPBE": [-1.0, 1.5, 3.2], "range": [0.9, 0.7, 0.6], "range_without_RPBE": [0.9, 0.7, 0.6]}}}, "in_rev-vdW-DF2": {"apart": {"NHN*": "N to 3 Ru; N to 2 Ru", "H*": "H to 2 Ru", "N2*": "N to 2 Ru; N to 3 Ru"}, "along_the_path": {"before": {"eV_against_the_top_on_the_structures_mesh": -1.06, "parting_N2–H3_Å": 1.03, "bonded": "N to 3 Ru; N to 2 Ru"}, "top": {"eV_against_the_top_on_the_structures_mesh": 0.0, "parting_N2–H3_Å": 1.45, "bonded": "N to 3 Ru; N to 2 Ru; H to 1 Ru"}, "after": {"eV_against_the_top_on_the_structures_mesh": -1.24, "parting_N2–H3_Å": 3.0, "bonded": "N to 3 Ru; N to 2 Ru; H to 2 Ru"}}, "at_the_top": {"bonds_to_the_slab_Å": {"N1–Ru(s)": [2.03, 2.03, 2.09], "N2–Ru(s)": [2.05, 2.21], "H3–Ru(s)": [1.71]}, "own_bonds_Å": {"N1–N2": 1.34}, "bader_charge_e": -1.0, "bader_charges_e": {"N1": -0.6, "N2": -0.47, "H3": 0.07}, "work_function_eV": {"clean": 4.87, "with_it": 4.93}, "d_band_centre_of_the_bonded_atoms_when_clean_eV": -1.45, "largest_move_of_a_slab_atom_Å": 0.12, "wavenumbers_cm-1": "1192i 295 367 383 445 472 745 953 1588", "structure_Å": "N1 0.00 0.00 -0.07; N2 1.07 0.03 0.73; H3 1.22 1.40 1.20; Ru(s) 0.07 1.44 -1.49; Ru(s) 0.38 -1.38 -1.50; Ru(s) -2.00 -0.22 -0.64; Ru(s) 2.33 1.65 -0.08; Ru(s) 2.59 -1.07 -0.09"}}, "run_times": ["a search for a fragment's poses with the learned potential PET-MAD (83 atoms): 170 s on 16 vCPUs (AMD EPYC).", "a search for a step's saddles with the learned potential PET-MAD (83 atoms): 489 s on 16 vCPUs (AMD EPYC).", "rev-vdW-DF2 search for a saddle and its ends in our DFT code, with the learned potential PET-MAD choosing the steps (83 atoms): 938 s on 16 vCPUs (Intel Xeon).", "rev-vdW-DF2 relaxation of a slab in our DFT code (80 atoms): 45 s on 16 vCPUs (AMD EPYC).", "rev-vdW-DF2 single point on a slab in our DFT code, with a search for lower electronic states, 3 runs (80 to 83 atoms): 29 to 437 s each on 16 vCPUs (AMD EPYC).", "r²SCAN+rVV10 single point on a slab in our DFT code, with a search for lower electronic states, 2 runs (80 to 83 atoms): 156 to 160 s each on 16 vCPUs (AMD EPYC).", "optB88-vdW single point on a slab in our DFT code, with a search for lower electronic states, 2 runs (80 to 83 atoms): 54 to 93 s each on 16 vCPUs (AMD EPYC, Intel Xeon).", "RPBE single point on a slab in our DFT code, with a search for lower electronic states, 2 runs (80 to 83 atoms): 37 to 62 s each on 16 vCPUs (AMD EPYC, Intel Xeon).", "searches for saddles and their ends with a learned potential, and not DFT (83 atoms): 20 s on one shared H100.", "rev-vdW-DF2 force constants of an adsorbate by finite differences in our DFT code (83 atoms): 435 s on 16 vCPUs (Intel Xeon)."]}